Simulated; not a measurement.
{"formula": "YSn3S6", "space_group": "P2_1/m", "property": "band gap", "method": {"name": "HSE06, without phonons or spin–orbit coupling, but for the values that name the coupling", "program": "dft", "known_error": "In our tests HSE06 closed several narrow gaps, of up to 0.3 eV, and an optical one of 0.75 eV. A zero can also be false where the real crystal has a lower symmetry."}, "notes": ["The calculation keeps the crystal's symmetry, so it could miss a gap that needs orbitals or charges to order, or atoms to pair."], "values": {"band_gap_eV": 0.0, "band_gap_with_spin_orbit_eV": 0.0}, "structure": {"cell": {"a": 11.257, "b": 3.831, "c": 12.776, "beta": 118.07}, "sites": [["Y", "2e", 0.221, 0.25, 0.0668], ["Sn", "2e", 0.3711, 0.25, 0.5143], ["Sn", "2e", 0.6294, 0.25, 0.1492], ["Sn", "2e", 0.9424, 0.25, 0.7449], ["S", "2e", 0.102, 0.25, 0.4017], ["S", "2e", 0.2037, 0.25, 0.8248], ["S", "2e", 0.5852, 0.25, 0.9272], ["S", "2e", 0.6239, 0.25, 0.3517], ["S", "2e", 0.7307, 0.25, 0.7592], ["S", "2e", 0.9783, 0.25, 0.0865]], "relaxed_in": "r²SCAN", "starting_structure": "a calculated one from the Alexandria database"}, "ground_state": {"method": "r²SCAN", "program": "dft", "energy_above_hull_meV_per_atom": 90, "band_gap_eV": 0.0, "band_gap_with_spin_orbit_eV": 0.0, "magnetic_order": "none"}, "notes_on_the_results": {"notes": ["When HSE06 is made self-consistent with spin–orbit coupling, any gap is still under 0.05 eV."]}, "run_times": {"this_property": ["HSE06 single point with band energies (20 atoms, 48 k-points, bands at 10 k-points): 42 s on 32 vCPUs (AMD EPYC).", "HSE06+SOC single point with band energies (20 atoms, 48 k-points, bands at 1 k-point): 7.0 min on 16 vCPUs (AMD EPYC).", "Together these used 2.2 vCPU-hours."]}}